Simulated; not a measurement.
{"formula": "ZrO2", "space_group": "Pca2_1", "property": "point defect", "of": {"defect": "Pt on Zr's site"}, "method": {"name": "DD-RSH-CAM supercell at one k-point, with the atoms relaxed from where r²SCAN left them after a search in PBEsol, and corrected for its size, with r²SCAN's changes of energy in a larger supercell of 192 atoms", "program": "VASP 6.6.1, with our DFT code for the band gap and the permittivities, and pydefect 0.10.1 for the correction", "known_error": "Only four levels of V to Ni in semiconductors were checked, which were 0.5 eV from measured ones on average and up to 1.2; those tests had no larger supercell, no relaxation in the hybrid and no 4d or 5d guest. This method failed a later check on impurities of many sorts, though it would have passed without the cases in Ge. It missed 6 of 24 measured levels, and we allowed at most a fifth. With each missed one put at a band edge, it was off by 19% of the gap on average, and a guess of mid-gap by 28%. That leaves out 82 more, which it hadn't settled or hadn't been run for. Of the 17 in hosts other than Ge it missed 3, and was off by 14%, against that guess's 25%."}, "notes": ["Charges from +2 to −4 were calculated, in a supercell of 96 atoms whose images lie 10.6 Å apart. There, at one mean-value k-point, away from Γ, VASP relaxed 65 defect structures with PBEsol, and then, with r²SCAN, the best at each charge that the defect held. A relaxation stops, often at its first step in the second functional, once it is predicted to gain under 4 meV more in the first or 8 meV in the second, and that gain is counted. One that runs out of steps may have up to 50 meV left. The size correction (after Kumagai and Oba) uses a static permittivity of 22 to 28 by axis.", "Where Pt has a partly filled d or f shell, its levels are less sure, since its starting structures and spins come from semilocal functionals, and a hybrid too can misplace such a shell.", "Each charge's spin was chosen at a k-point that splits degenerate levels, and in PBEsol unless another came close there, so a higher one may be the true one. An electron that might trap itself beside it wasn't sought. Only the nearest neighbours are listed, so longer bonds may be left out.", "Spin–orbit coupling is left out, though it is strong in the 5d shell of Pt, so any level or spin that involves that shell is less sure.", "The remaining notes are on the crystal's structure and ground state.", "The gap in r²SCAN is typically 20 to 30% too narrow, by our tests."], "caution": "Some of these results are doubtful; see the notes after them.", "structure": {"cell": {"a": 5.287, "b": 5.073, "c": 5.098}, "sites": [["Zr", "4a", 0.0306, 0.2336, 0], ["O", "4a", 0.1342, 0.4323, 0.3582], ["O", "4a", 0.2294, 0.9637, 0.7512]], "relaxed_in": "r²SCAN", "starting_structure": "a calculated one from the Materials Project"}, "values": {"host_band_gap_eV": 6.44, "stable_charges": [2, 1, 0, -1, -2, -4], "transition_levels": [{"charges": "+2/+1", "above_valence_band_eV": 1.02, "below_conduction_band_eV": 5.42}, {"charges": "+1/0", "above_valence_band_eV": 1.81, "below_conduction_band_eV": 4.63}, {"charges": "0/-1", "above_valence_band_eV": 3.31, "below_conduction_band_eV": 3.13}, {"charges": "-1/-2", "above_valence_band_eV": 3.47, "below_conduction_band_eV": 2.97}, {"charges": "-2/-4", "above_valence_band_eV": 4.61, "below_conduction_band_eV": 1.83}], "capture_of_a_carrier": {"charge_before": -1, "captures": "hole", "zero_phonon_line_eV": 3.31, "relaxation_energy_eV": 1.71, "mean_phonon_energy_meV": 49, "huang_rhys_factor": 34.8, "classical_barrier_to_nonradiative_capture_eV": 0.37, "emission_peak_if_radiative_eV": 1.6, "emission_width_at_300_K_eV": 0.79}}, "ground_state": {"method": "r²SCAN", "program": "our DFT code", "energy_above_hull_meV_per_atom": 17, "magnetic_order": "none"}, "notes_on_the_results": {"notes": ["VASP then relaxed the perfect cell and seven of the defect's structures in DD-RSH-CAM, on the same lattice. The perfect cell's atoms moved by up to 0.06 Å, which gained 0.17 eV, and the defect's structures were given the same moves beforehand. The valence-band top is the perfect cell's highest level, moved by r²SCAN's step from its k-point to the true top. The gap of 6.44 eV is DD-RSH-CAM's by our DFT code on r²SCAN's structure, plus the 0.04 eV by which relaxing widened it at the cell's k-point. DD-RSH-CAM's share of exact exchange falls from 100% at short range to 20% at long range, which is the inverse of the crystal's electronic permittivity, and is half way between at 0.3 Å. Where a band edge is made of d levels whose shell isn't full, DD-RSH-CAM's gap can be far too wide: by 1 to 3 eV in the monoxides from MnO to NiO (Liu et al., 2020, J. Phys.: Condens. Matter 32, 015502). In our tests it is 0.7 eV too wide in TiO₂, whose shell is empty, and in LiCoO₂, whose cobalt has no moment, it is 6.5 eV where HSE06 gives 4.2.", "With r²SCAN, VASP also relaxed the states that are stable or nearly so in a larger supercell, of 192 atoms whose images lie 14.4 Å apart, and corrected them likewise. That changed their energies by +0.08 eV at +2, +0.02 eV at +1, +0.01 eV at 0, −0.01 eV at −1, +0.01 eV at −2, −0.02 eV at −3 and +0.05 eV at −4. DD-RSH-CAM wasn't run in that cell, and its energies at those charges are given the same changes.", "As the Fermi level rises through the gap, the defect's charge goes from +2 to +1, then 0, then −1, then −2, then −4. (+2/+1) lies 1.02 eV above the valence-band top and 5.42 eV below the conduction-band bottom. (+1/0) lies 1.81 eV above the valence-band top and 4.63 eV below the conduction-band bottom. (0/−1) lies 3.31 eV above the valence-band top and 3.13 eV below the conduction-band bottom. (−1/−2) lies 3.47 eV above the valence-band top and 2.97 eV below the conduction-band bottom. (−2/−4) lies 4.61 eV above the valence-band top and 1.83 eV below the conduction-band bottom. It takes more than one electron at once (negative U), and there the charge −3 lies 0.24 eV higher.", "Counting from the valence-band top, the study from r²SCAN's energies, in HSE06's gap of 5.5 eV, has (+2/+1) at 0.66 eV; (+1/0) at 1.22 eV; (0/−1) at 2.85 eV; (−1/−2) at 3.04 eV; (−2/−4) at 3.91 eV. That puts (+2/+1) 4.83 eV, (+1/0) 4.27 eV, (0/−1) 2.65 eV, (−1/−2) 2.45 eV and (−2/−4) 1.59 eV below HSE06's conduction-band bottom.", "At a charge of 0, it has 6 O at 1.98 to 2.07 Å, where Zr had 7 O at 2.04 to 2.32 Å (of which 1 O is now 3.03 Å away), and lies 0.4 Å off the site. At a charge of −1, with one unpaired electron and 68% of the atoms' spin on one Pt, it has 5 O at 2.02 to 2.21 Å, where Zr had 7 O at 2.04 to 2.32 Å (of which 2 O are now 2.61 to 2.87 Å away), and lies 0.3 Å off the site. At a charge of +1, with one unpaired electron and 81% of the atoms' spin on one O, it has 6 O at 1.97 to 2.05 Å, where Zr had 7 O at 2.04 to 2.32 Å (of which 1 O is now 3.02 Å away), and lies 0.4 Å off the site. At a charge of −2, it has 4 O at 1.97 to 2.07 Å, where Zr had 7 O at 2.04 to 2.32 Å (of which 3 O are now 2.96 to 3.32 Å away), and lies 0.9 Å off the site. At a charge of +2, with two unpaired electrons and 78% of the atoms' spin on two O, it has 6 O at 1.95 to 2.05 Å, where Zr had 7 O at 2.04 to 2.32 Å (of which 1 O is now 3.00 Å away), and lies 0.4 Å off the site.", "The defect's own relaxation in DD-RSH-CAM gained 0.58 eV at +2, 0.26 eV at +1, 0.05 eV at 0, 0.04 eV at −1, 0.09 eV at −2, 0.44 eV at −3 and 0.11 eV at −4.", "At a charge of −1 the defect can capture a hole from the valence-band top, which frees 3.31 eV. The atoms then move, by 4.1 amu^½ Å in mass-weighted distance, and give 1.71 eV to phonons, so the emission peaks at 1.60 eV. Of that relaxation, 0.30 eV is the correction for the cell's size, mostly for the ions' polarisation beyond it. The motion and its forces are only those within the cell. By the forces that set off that motion, the phonons' mean energy is 49 meV, and so the Huang–Rhys factor is 35. That makes the band 0.68 eV wide at half its height in the cold, and 0.79 eV at 300 K. The two states' parabolas cross 0.37 eV up, which is the classical barrier to capture without light. Any error in DD-RSH-CAM's gap passes into these energies. Stiff modes rule the phonons' mean energy, so the Huang–Rhys factor is a lower bound. This isn't the light of a transition within Pt's own d or f shells, which wasn't calculated. This hybrid's light wasn't checked against measurement.", "The charge −1 is stable by only 0.08 eV, which is within this method's error, so it may not be stable at all. In the study in r²SCAN, the last hole at a charge of +2 is bound hardly more deeply, if at all, than one that traps itself in the perfect crystal, which gains 0.52 eV with its self-interaction avoided. So it may belong or pass to the host, and that charge may not be stable.", "The functionals r²SCAN, HSE06 and DD-RSH-CAM agree that this defect can turn positive (a donor level) or negative (an acceptor level), and that it is stable at a charge of +2, +1, 0, −1, −2 and −4. A level counts here however deep it is, and needn't dope the crystal. Of the levels that can be compared, (+2/+1) differs most: r²SCAN, HSE06 and DD-RSH-CAM put it 12%, 5% and 16% of the way up their gaps, and differ by 11% of the gap. These results aren't independent: each hybrid starts from r²SCAN's structures and spins and tries no other charge, and r²SCAN takes HSE06's band edges.", "Across a series of dopants on Zr's site in this crystal, r²SCAN, HSE06 and DD-RSH-CAM agree on the trend of the levels that all three give as values. Among 12 dopants, 24 pairs of those levels have the same charges and lie at least 5% of the gap apart in some functional, and all three put 24 of these pairs in the same order. That leaves out any level that one of them doesn't settle, on which they may agree less. On whether a dopant can turn positive, negative, both or neither anywhere in the gap, they agree for 9 of the 10 whose stable charges all three give.", "The remaining notes are on the crystal's structure and ground state.", "The crystal lies 17 meV per atom above another structure of this formula, a measured one (COD 2300296) in space group P2_1/c."]}, "run_times": {"this_property": ["Our DFT code, r²SCAN DFPT permittivity and Born charges with their ground state (12 atoms, 72 k-points, further k-points of its own for the field's response): 13 s on 16 vCPUs (Intel Xeon).", "Our DFT code, RPA@r²SCAN dielectric matrix at one q-point with its ground state (12 atoms, 4 k-points, 1,227 empty bands, 150 eV screening cutoff): 19 s on 16 vCPUs (AMD EPYC).", "Our DFT code, DD-RSH-CAM single point (12 atoms, 36 k-points): 30 s on 16 vCPUs (Intel Xeon).", "Our DFT code, DD-RSH-CAM's screened stand-in single point with band energies (12 atoms, 36 k-points, bands at 8 k-points): 47 s on 16 vCPUs (Intel Xeon).", "Our DFT code, r²SCAN single point (12 atoms, 72 k-points): 4 s on 4 vCPUs (AMD EPYC).", "Our DFT code, HSE06 single point with band energies (12 atoms, 36 k-points, bands at 8 k-points): 55 s on 16 vCPUs (Intel Xeon).", "Our DFT code, r²SCAN single point with band energies (12 atoms, 128 k-points, bands at 4 k-points): 6 s on 4 vCPUs (AMD EPYC).", "Our DFT code, r²SCAN DFPT Γ-point phonons, permittivity and Born charges with their ground state (12 atoms, 72 k-points, further k-points of its own for the field's response): 13 s on 16 vCPUs (AMD EPYC).", "pydefect, finite-size charge corrections, 81 runs: 2 to 4 s each on 4 vCPUs (AMD EPYC), summing to 3.3 min.", "Its runs, timed or not, include those on the perfect crystal, and the semilocal search for the defect's structures."]}}